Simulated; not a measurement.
{"formula": "Fe5Co3", "space_group": "I4/mmm", "property": "electric field gradients and quadrupole couplings", "method": {"name": "r²SCAN", "program": "dft", "known_error": "In our tests on 74 crystals, none a known magnet or with a U, 83 quadrupole couplings lay typically 10% from the measured ones, but small ones can be far off, and in four salts with nearly degenerate d orbitals Fe's Mössbauer splittings were mostly 1.6 to 3 times too large."}, "notes": ["The gradients are for atoms at rest. Vzz is the tensor's principal value of largest size. A coupling is the size of eQVzz/h, for the isotope's tabulated quadrupole moment Q (Stone, IAEA, INDC(NDS)-0833, 2021). A site's number counts its element's sites in the structure's order.", "The gradients are those of the magnetic state, whose order, uneven filling of the orbitals or slight distortion can give a site a gradient or an asymmetry that the structure's symmetry forbids. Where it makes a site's atoms differ, the largest is given. An NQR line leaves out the hyperfine field of that order, which would split it.", "The remaining notes are on the crystal's structure and ground state.", "r²SCAN puts the magnetic metals Cr, Fe and Co too low in energy beside many of their compounds, so one that has been made can seem unstable, most of all where that element is among its competing phases.", "r²SCAN can give a metal moments that are too large, or that the real one lacks, and can choose the wrong order."], "caution": "Some of these results are doubtful; see the notes after them.", "values": {"sites": {"Fe1": {"Vzz_1e21_V_per_m2": -0.56, "asymmetry": 0.0}, "Fe2": {"Vzz_1e21_V_per_m2": 0.93, "asymmetry": 0.91}, "Co1": {"Vzz_1e21_V_per_m2": 0.83, "asymmetry": 0.0, "Vzz_axis": "along c", "isotope": "59Co", "quadrupole_coupling_size_MHz": 8.44, "highest_NQR_line_MHz": 1.81}, "Co2": {"Vzz_1e21_V_per_m2": -0.31, "asymmetry": 0.0, "Vzz_axis": "along c", "isotope": "59Co", "quadrupole_coupling_size_MHz": 3.12, "highest_NQR_line_MHz": 0.668}}}, "structure": {"cell": {"a": 4.007, "c": 11.352}, "sites": [["Fe", "2a", 0, 0, 0], ["Fe", "8g", 0, 0.5, 0.1254], ["Co", "2b", 0, 0, 0.5], ["Co", "4e", 0, 0, 0.2503]], "relaxed_in": "r²SCAN", "starting_structure": "a calculated one from the Alexandria database"}, "ground_state": {"method": "r²SCAN", "program": "dft", "energy_above_hull_meV_per_atom": 2, "magnetic_order": "ferromagnetic"}, "notes_on_the_results": {"notes": ["By Löwdin's projections, Co1's d orbitals hold 7.78 electrons, and dxy + dx²−y² − (dxz + dyz)/2 − dz² is 0.00, with z along the axis of Vzz; Co2's d orbitals hold 7.79 electrons, and dxy + dx²−y² − (dxz + dyz)/2 − dz² is 0.00, with z along the axis of Vzz. These counts move charge from anions to cations, so they compare only between sites with like neighbours, and to about 0.03 electron. A positive imbalance makes Vzz more positive, but uneven p orbitals, which aren't counted, often outweigh it.", "At Fe1 and Fe2, a coarser mesh of k-points may change the gradient by up to a quarter, or by 0.04 × 10²¹ V/m² where it is small.", "Where the asymmetry is near 1, Vzz's sign and axis say little."]}, "run_times": {"this_property": ["r²SCAN single point with electric field gradients, 2 runs (8 atoms, spin-polarised): 67 s (2,048 k-points) and 82 s (4,000 k-points) on 16 vCPUs (Intel Xeon).", "r²SCAN single point (8 atoms, 864 k-points, spin-polarised): 2.3 min on 4 vCPUs (Intel Xeon).", "Together these used 49 vCPU-minutes."]}}